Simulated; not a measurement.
{"formula": "C12H16CdN2O8", "space_group": "C2/m", "property": "Bader charges", "method": {"name": "r²SCAN+rVV10, with Bader's analysis of the density", "program": "our DFT code", "known_error": "In our tests on over 100 crystals, our DFT code's and VASP's mean charges of an element differed by 0.01 e in the median, and by about 0.3 e at most, in perchlorates, where our DFT code's match a calculation with all the electrons."}, "notes": ["Sites are numbered by element in the order of the structure's list, and are given only where an element's atoms differ by 0.05 e or more.", "A Bader charge is not an oxidation state: in a salt it's usually smaller, and in an alloy it also counts how the atoms share the space.", "Our own script averages the atoms' charges, and gives any maximum of the density on a bond between two like atoms of a non-metal or metalloid to those atoms.", "The remaining notes are on the crystal's structure and ground state.", "In a crystal of molecules, the gap in r²SCAN+rVV10 was typically 35 to 45% narrower than by G₀W₀ in our tests."], "values": {"mean_charges_e": {"N": -1.34, "H": 0.37, "Cd": 1.36, "C": 0.46, "O": -1.27}, "charges_of_unlike_sites_e": {"H1": 0.12, "H2": 0.09, "H3": 0.08, "H4": 0.14, "H5": 0.63, "H6": 0.64, "C1": 0.55, "C2": 1.75, "C3": -0.01, "C4": 0.51, "C5": -0.01, "C6": -0.03}, "mean_basin_volumes_Å3": {"N": 13.6, "H": 3.9, "Cd": 14.9, "C": 9.2, "O": 17.7}}, "structure": {"cell": {"a": 14.27, "b": 6.737, "c": 8.45, "beta": 116.67}, "sites": [["N", "4i", 0.1595, 0, 0.251], ["H", "4i", 0.0839, 0, 0.4105], ["H", "4i", 0.2485, 0, 0.1138], ["H", "4i", 0.4189, 0, 0.3828], ["H", "4i", 0.4193, 0, 0.6831], ["H", "8j", 0.1032, 0.1689, 0.8214], ["H", "8j", 0.1056, 0.33, 0.9596], ["Cd", "2a", 0, 0, 0], ["C", "4i", 0.1594, 0, 0.4089], ["C", "4i", 0.2446, 0, 0.7395], ["C", "4i", 0.2512, 0, 0.5674], ["C", "4i", 0.2518, 0, 0.245], ["C", "4i", 0.347, 0, 0.3964], ["C", "4i", 0.347, 0, 0.5609], ["O", "4i", 0.154, 0, 0.7305], ["O", "4i", 0.3293, 0, 0.8802], ["O", "8j", 0.0597, 0.238, 0.8672]], "relaxed_in": "r²SCAN+rVV10", "starting_structure": "a measured one from the Crystallography Open Database"}, "ground_state": {"method": "r²SCAN+rVV10", "program": "our DFT code", "energy_above_hull_meV_per_atom": 139, "magnetic_order": "none"}, "notes_on_the_results": {"notes": ["The remaining notes are on the crystal's structure and ground state.", "Its volume ends 6% smaller than in the measured structure from which it began. The calculation leaves out thermal and zero-point expansion."]}, "run_times": {"this_property": ["Our DFT code, r²SCAN+rVV10 single point with Bader charges (39 atoms, 120 k-points): 21 s on 16 vCPUs (Intel Xeon)."]}}